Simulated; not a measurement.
{"material": "amorphous SiO₂", "defect": "interstitial C", "method": "These results are calculated by density functional theory, in the hybrid HSE06 unless a key names another functional. The film is modelled by 6 periodic cells, with no surface, which were chosen from 12 for a low energy, a wide gap and few dangling bonds. First the learned potential PET-MAD-S 1.6 quenched them from the melt at about 80 K/ps, with springs to keep hot anions from pairing. r²SCAN then aged each by keeping whichever of over 100 local disturbances lowered it, and r²SCAN+rVV10 relaxed it to zero stress. Plain r²SCAN then relaxed its atoms once more. Each site is a random hollow of a cell. The film only relaxes about the defect, and isn't melted or annealed with it, so an impurity that was there during growth may be bonded otherwise. The search can move the defect by a bond or more, and to another place at each charge. Our plane-wave PAW DFT code relaxed each charge at fixed volume and spin, first in r²SCAN (500 eV) from distorted starts and from the neighbouring charges' structures, and then in HSE06 (450 eV) from the best of those, at the k-point (¼, ¼, ¼), with Γ too for the band edges. Spin–orbit coupling and zero-point motion are left out. Charged cells have Kumagai and Oba's correction, and vertical levels that of Gake et al., both in our own code, with the film's dielectric constants from perturbation theory in r²SCAN, at Γ in one to three of its cells.", "known_error": "In our tests, mostly on vacancies, H and main-group guests in oxides and nitrides, a site's thermodynamic level in HSE06 moved by 0.05 eV in VASP at the same structures (root mean square), by 0.2 in a cell four times as large, and by 0.2 with 60% more starts, which moved a mean of six sites by 0.1. Most hardly moved, and a few by 1 eV or more. Those starts moved HSE06's vertical levels by 0.4 eV, and formation energies in both HSE06 and r²SCAN by 0.2, apart from two sites in Si₃N₄. Where we compared them, HSE06's gaps of such cells lay from about 1.5 eV under measured ones (SiO₂ and AlN) to about 1 over (Nb₂O₅), so whether a level near an edge is in a real film's gap isn't settled.", "check_against_measurements": "In HSE06, eleven vertical levels in amorphous oxides were 0.9 eV from measured absorption, photoemission and detrapping energies (root mean square), which misses our bar of 0.6, though an absorption also has the attraction that these leave out. The error in a change was 1.2 eV, against 2.1 for predicting none. HSE06's thermodynamic levels in two silicate glasses failed against redox potentials in melts: under 80% of pairs were in order, and changes were worse than predicting none. A melt compensates each charge and these cells don't, and the errors follow the defect's charge, by about 1 eV for each unit.", "warnings": ["Some of these results are doubtful; see the notes after them."], "definitions": "A level is the Fermi level at which two relaxed charges are equal in energy, whatever barrier lies between them. A vertical level keeps the atoms of its first charge, and has no attraction between electron and hole. Each method's edges are its own highest filled and lowest empty levels of the same cell with nothing added. They can be tail states, and they and the film's own traps can lie on the miscoordinated atoms that a fast quench leaves. U is the level at which a charge gains an electron less that at which it loses one. It is given only at sites where every carrier is on or beside the defect, and the spin on the C changes in both steps with no bond between anions made or broken, so its mean needn't be the difference of the mean levels. A carrier counts as spread if under about half of it lies in a sphere of 15 atoms' volume. So small a cell can't hold a shallow, hydrogen-like state. A state with no unpaired electron is spin-restricted. Each method has its own state of each charge, which is the lowest that it found, except that one with a spread carrier has to be 0.7 eV lower to count, and one with a carrier trapped elsewhere 0.5 eV. Charges that weren't tried can be lower, as the film itself can trap further carriers. A bond is any contact within 0.45 Å of the covalent radii's sum that no third atom bridges at over 80°. Formation energies have the Fermi level at the method's own valence edge, and exchange atoms with graphite. They leave out what the glass itself gained, where undoing the defect shows a gain. If the C held all the change, its formal valence would be the charge. An atom's spin or share is that in its Voronoi cell.", "charges_tried": ["+2", "+1", "0", "−1", "−2"], "charges_left_out_as_too_large_for_the_cell": ["+4", "+3", "−3", "−4"], "site": "5 of 6", "place_angstrom": [5.08, 8.5, 0.84], "the_host_cells_atoms_by_number_of_bonds_in_r2scan": {"O": {"2": 72}, "Si": {"4": 36}}, "structure_before_relaxing_made_from_the_r2scan_host": {"lattice_angstrom": [[11.877, -0.06, -0.297], [-0.068, 11.385, -0.465], [-0.317, -0.476, 11.243]], "positions_angstrom": {"O1": [5.76, 6.25, 10.24], "O2": [6.48, -0.36, 7.38], "O3": [9.84, 4.15, 0.96], "O4": [4.8, 6.81, 7.69], "O5": [5.25, 3.54, -0.12], "O6": [11.4, 9.49, 7.95], "O7": [1.22, 1.02, 10.57], "O8": [0.94, 4.47, 8.99], "O9": [3.06, 2.71, 9.34], "O10": [4.76, 6.53, 3.7], "O11": [6.75, 5.13, 1.15], "O12": [8.39, 1.08, 6.36], "O13": [3.46, 5.29, 9.33], "O14": [11.2, 0.19, 5.59], "O15": [4.84, 10.05, 8.8], "O16": [8.43, 9.53, -0.23], "O17": [0.31, 7.93, 6.27], "O18": [10.52, 5.15, 7.31], "O19": [1.69, 4.62, 3.09], "O20": [1.73, 10.85, 5.32], "O21": [11.64, 9.66, 3.37], "O22": [7.74, 4.56, 10.16], "O23": [7.79, 10.16, 4.8], "O24": [3.38, 1.71, 6.04], "O25": [1.14, 8.69, 1.66], "O26": [3.09, -0.08, 7.99], "O27": [7.16, 10.96, 9.42], "O28": [11.54, 10.78, 1.01], "O29": [11.13, 3.67, 3.34], "O30": [5.88, 9.14, 3.41], "O31": [1.48, 3.14, 5.09], "O32": [8.21, 7.13, 0.59], "O33": [2.55, 6.49, 1.58], "O34": [5.38, 1.32, 9.15], "O35": [4.0, 4.14, 4.92], "O36": [0.9, 0.68, 3.74], "O37": [10.39, 8.42, 1.27], "O38": [9.08, 2.22, 2.79], "O39": [0.43, 2.06, 1.6], "O40": [10.5, 5.2, 9.89], "O41": [5.85, 4.47, 8.34], "O42": [8.43, 3.48, 5.41], "O43": [0.14, 6.98, 8.76], "O44": [8.76, 6.06, 5.4], "O45": [2.18, 11.55, 1.0], "O46": [9.72, 10.61, 9.69], "O47": [0.37, 5.49, 5.24], "O48": [2.37, 10.06, 9.78], "O49": [11.27, 2.87, 10.47], "O50": [2.61, 6.65, 6.09], "O51": [4.87, 4.12, 2.52], "O52": [2.78, 4.05, 7.15], "O53": [8.74, 4.79, 3.16], "O54": [9.83, 7.63, 7.18], "O55": [2.08, 3.88, 0.6], "O56": [8.58, 0.67, 0.89], "O57": [3.46, 8.61, 2.96], "O58": [8.94, 10.24, 7.17], "O59": [8.21, 9.15, 2.38], "O60": [2.93, 8.65, 7.65], "O61": [7.23, 0.16, 3.11], "O62": [4.5, 8.36, 5.51], "O63": [6.49, 4.88, 4.53], "O64": [12.04, 5.45, 0.88], "O65": [10.86, 0.6, 8.24], "O66": [10.53, 2.55, 6.63], "O67": [8.22, 3.13, 7.99], "O68": [8.02, 5.79, 7.86], "O69": [1.38, 7.4, 3.87], "O70": [1.12, 1.52, 7.31], "O71": [4.06, 1.26, -0.15], "O72": [6.72, 2.42, 1.75], "Si73": [2.38, 0.64, 6.76], "Si74": [1.17, 6.89, 5.38], "Si75": [8.08, 4.83, 4.62], "Si76": [5.0, 4.93, 3.92], "Si77": [8.91, 2.57, 6.63], "Si78": [0.38, 11.02, 4.43], "Si79": [1.68, 5.13, 1.58], "Si80": [2.34, -0.01, 11.17], "Si81": [4.96, 5.73, 8.9], "Si82": [11.41, 1.22, 6.86], "Si83": [0.97, 2.71, 0.21], "Si84": [2.16, 7.78, 2.51], "Si85": [0.64, 4.23, 4.26], "Si86": [2.52, 4.12, 8.73], "Si87": [3.27, 9.99, 8.44], "Si88": [7.87, 1.35, 2.16], "Si89": [11.62, 9.34, 1.76], "Si90": [11.41, 7.98, 7.39], "Si91": [5.91, 3.77, 1.33], "Si92": [10.19, 10.55, 8.15], "Si93": [8.62, 11.03, -0.79], "Si94": [7.47, 4.44, 8.57], "Si95": [5.99, -0.18, 8.91], "Si96": [4.7, 8.15, 3.91], "Si97": [9.28, 6.15, 6.92], "Si98": [3.75, 7.59, 6.74], "Si99": [-0.37, 5.43, 8.9], "Si100": [9.73, 3.69, 2.53], "Si101": [0.83, 0.6, 2.14], "Si102": [4.27, 1.99, 10.14], "Si103": [7.25, 6.03, -0.09], "Si104": [7.87, 10.96, 6.2], "Si105": [8.8, 8.56, 1.0], "Si106": [10.65, 4.21, 11.17], "Si107": [7.23, 10.04, 3.3], "Si108": [2.95, 3.27, 5.77], "C109": [5.08, 8.5, 0.84]}}, "gap_in_hse06_ev": 7.45, "gap_in_r2scan_ev": 6.3, "levels": [{"charges": "+2/+1", "above_valence_edge_in_hse06_ev": 4.1, "below_conduction_edge_in_hse06_ev": 3.35, "above_valence_edge_in_r2scan_ev": 3.14}, {"charges": "+1/0", "above_valence_edge_in_hse06_ev": 2.98, "below_conduction_edge_in_hse06_ev": 4.47, "above_valence_edge_in_r2scan_ev": 2.12}, {"charges": "0/−1", "above_valence_edge_in_hse06_ev": 5.86, "below_conduction_edge_in_hse06_ev": 1.59, "above_valence_edge_in_r2scan_ev": 4.85}, {"charges": "−1/−2", "above_valence_edge_in_hse06_ev": 7.2, "below_conduction_edge_in_hse06_ev": 0.25, "above_valence_edge_in_r2scan_ev": 6.31}, {"charges": "+2/0", "above_valence_edge_in_hse06_ev": 3.54, "below_conduction_edge_in_hse06_ev": 3.91, "above_valence_edge_in_r2scan_ev": 2.63}], "vertical_levels": [{"from_charge": "+1", "to_charge": "+2", "above_valence_edge_in_hse06_ev": 1.68, "below_conduction_edge_in_hse06_ev": 5.77}, {"from_charge": "0", "to_charge": "+1", "above_valence_edge_in_hse06_ev": 1.27, "below_conduction_edge_in_hse06_ev": 6.18}, {"from_charge": "0", "to_charge": "−1", "above_valence_edge_in_hse06_ev": 7.41, "below_conduction_edge_in_hse06_ev": 0.04}, {"from_charge": "−1", "to_charge": "0", "above_valence_edge_in_hse06_ev": 3.26, "below_conduction_edge_in_hse06_ev": 4.19}, {"from_charge": "−1", "to_charge": "−2", "above_valence_edge_in_hse06_ev": 8.49, "below_conduction_edge_in_hse06_ev": -1.04, "notes_on_hse06": ["Here it lies within the conduction band."]}, {"from_charge": "−2", "to_charge": "−1", "above_valence_edge_in_hse06_ev": 5.91, "below_conduction_edge_in_hse06_ev": 1.54}], "u_by_charge_in_hse06_ev": {"+1": -1.12, "0": 2.88, "−1": 1.34}, "states_in_hse06": [{"charge": "+2", "unpaired_electrons": 0, "carriers": "on or beside the defect", "lowest_of_the_charges_tried_at_fermi_levels": "below 3.54 eV", "formation_energy_in_r2scan_ev": -1.32, "correction_included_in_hse06_ev": 1.12, "bonds_of_the_added_C": "O at 1.12 Å", "unpaired_electrons_tried_in_either_method": [0, 2], "starts": {"HSE06": 2, "r²SCAN": 24}, "largest_force_ev_per_angstrom": 0.044, "relaxed_positions_of_atoms_that_moved_over_0.15_angstrom": {"O1": [4.98, 7.94, 11.24], "O3": [9.48, 4.74, 0.26], "O4": [4.57, 6.7, 7.13], "O5": [5.33, 3.42, 0.01], "O8": [1.06, 4.5, 8.82], "O11": [7.06, 4.84, 1.3], "O13": [3.62, 5.34, 9.32], "O16": [8.46, 9.5, -0.03], "O17": [0.14, 8.12, 6.01], "O19": [1.55, 4.39, 3.16], "O20": [1.8, 11.01, 5.19], "O22": [7.17, 4.75, 10.02], "O24": [3.43, 1.82, 6.13], "O25": [1.11, 8.7, 1.48], "O27": [7.09, 10.78, 9.53], "O29": [11.21, 3.19, 3.9], "O31": [1.59, 3.52, 5.52], "O33": [2.39, 6.32, 1.54], "O35": [4.16, 4.2, 4.97], "O36": [0.75, 0.81, 3.67], "O38": [9.07, 1.79, 3.14], "O39": [0.12, 2.03, 1.47], "O40": [10.9, 5.53, 9.87], "O41": [5.84, 4.53, 7.86], "O42": [8.76, 3.4, 5.22], "O43": [0.37, 7.04, 8.41], "O45": [1.98, 11.6, 0.93], "O47": [0.08, 5.61, 5.05], "O49": [11.15, 3.0, 10.37], "O50": [2.31, 6.67, 5.95], "O52": [3.31, 4.22, 7.32], "O53": [9.0, 4.55, 3.21], "O55": [1.91, 3.81, 0.6], "O57": [3.47, 8.46, 2.65], "O59": [8.23, 8.93, 2.56], "O61": [7.17, -0.08, 3.01], "O62": [4.1, 8.51, 5.26], "O64": [11.83, 5.28, 1.07], "O67": [8.19, 3.38, 7.85], "O68": [8.06, 5.97, 7.91], "O69": [1.29, 7.41, 3.67], "O72": [6.76, 2.28, 1.95], "Si74": [0.92, 6.99, 5.16], "Si79": [1.5, 4.98, 1.66], "Si80": [2.19, 0.01, 11.12], "Si81": [4.49, 5.36, 7.94], "Si83": [0.76, 2.71, 0.14], "Si84": [2.09, 7.73, 2.3], "Si85": [0.61, 4.21, 4.45], "Si86": [2.61, 4.13, 8.91], "Si88": [7.86, 1.14, 2.23], "Si90": [11.45, 8.09, 7.23], "Si91": [6.03, 3.62, 1.43], "Si94": [7.35, 4.64, 8.45], "Si96": [4.6, 8.14, 3.76], "Si98": [3.45, 7.69, 6.47], "Si99": [-0.19, 5.57, 8.76], "Si100": [9.64, 3.13, 3.71], "Si101": [0.62, 0.63, 2.08], "Si102": [4.3, 1.91, 10.26], "Si103": [8.07, 5.5, 0.26], "Si105": [8.82, 8.46, 1.14], "Si106": [10.66, 4.42, 11.01], "Si107": [7.21, 9.89, 3.34], "Si108": [3.14, 3.38, 5.86], "C109": [5.62, 7.91, -0.95]}}, {"charge": "+1", "unpaired_electrons": 1, "carriers": "on or beside the defect", "formation_energy_in_r2scan_ev": 1.82, "correction_included_in_hse06_ev": 0.28, "bonds_of_the_added_C": "O at 1.17, Si at 1.90 Å", "atoms_with_most_spin": [{"atom": "C109", "spin": 0.54}, {"atom": "O1", "spin": 0.27, "from_the_added_atom_angstrom": 1.2, "bonds": "C at 1.17 Å"}, {"atom": "Si81", "spin": 0.12, "from_the_added_atom_angstrom": 1.9, "bonds": "O at 1.61, O at 1.62, O at 1.63, C at 1.90 Å"}], "other_minima": [{"uncorrected_energy_over_this_in_hse06_ev": 0.3, "unpaired_electrons": 1}], "unpaired_electrons_tried_in_either_method": [1], "starts": {"HSE06": 2, "r²SCAN": 25}, "largest_force_ev_per_angstrom": 0.009, "relaxed_positions_of_atoms_that_moved_over_0.15_angstrom": {"O1": [5.24, 7.55, 10.99], "O3": [9.65, 4.72, 0.55], "O4": [4.62, 6.85, 7.39], "O5": [5.39, 3.45, -0.07], "O8": [0.99, 4.44, 8.8], "O11": [7.12, 4.8, 1.29], "O16": [8.48, 9.44, -0.06], "O17": [0.18, 8.05, 6.02], "O19": [1.5, 4.45, 3.08], "O22": [7.58, 4.68, 10.08], "O27": [7.08, 10.77, 9.53], "O29": [11.15, 3.23, 3.8], "O30": [5.93, 8.96, 3.45], "O31": [1.55, 3.27, 5.29], "O32": [8.33, 7.0, 0.76], "O38": [9.01, 1.79, 3.13], "O39": [0.24, 2.05, 1.54], "O40": [10.72, 5.41, 9.74], "O41": [5.76, 4.73, 8.3], "O42": [8.75, 3.39, 5.21], "O43": [0.3, 6.98, 8.44], "O47": [0.19, 5.54, 5.11], "O50": [2.4, 6.67, 5.99], "O52": [3.07, 4.08, 7.21], "O53": [8.91, 4.54, 3.2], "O57": [3.52, 8.5, 2.78], "O59": [8.33, 8.98, 2.55], "O60": [2.77, 8.69, 7.6], "O61": [7.12, -0.1, 3.02], "O62": [4.23, 8.47, 5.37], "O63": [6.55, 4.74, 4.54], "O67": [8.06, 3.39, 7.77], "O68": [8.03, 5.98, 7.86], "O69": [1.34, 7.37, 3.7], "O72": [6.72, 2.24, 1.9], "Si74": [1.02, 6.93, 5.2], "Si81": [4.78, 5.96, 8.72], "Si88": [7.82, 1.11, 2.22], "Si90": [11.44, 8.04, 7.22], "Si91": [6.04, 3.62, 1.38], "Si94": [7.36, 4.67, 8.51], "Si98": [3.51, 7.68, 6.58], "Si99": [-0.25, 5.48, 8.7], "Si100": [9.59, 3.14, 3.67], "Si103": [8.24, 5.45, 0.37], "Si105": [8.89, 8.45, 1.14], "Si106": [10.72, 4.42, 11.01], "Si107": [7.25, 9.87, 3.35], "C109": [5.95, 7.56, -1.25]}}, {"charge": "0", "unpaired_electrons": 0, "carriers": "on or beside the defect", "lowest_of_the_charges_tried_at_fermi_levels": "above 3.54 eV and below 5.86 eV", "formation_energy_in_r2scan_ev": 3.94, "bonds_of_the_added_C": "O at 1.21, Si at 1.94, Si at 1.94 Å", "unpaired_electrons_tried_in_either_method": [0, 2], "starts": {"HSE06": 1, "r²SCAN": 26}, "largest_force_ev_per_angstrom": 0.012, "relaxed_positions_of_atoms_that_moved_over_0.15_angstrom": {"O1": [5.24, 7.55, 10.95], "O4": [4.74, 6.78, 7.54], "O11": [6.87, 4.98, 1.26], "O32": [8.37, 7.03, 0.79], "Si103": [7.36, 5.99, 0.1], "C109": [5.95, 6.99, -0.79]}}, {"charge": "−1", "unpaired_electrons": 1, "carriers": "on or beside the defect", "lowest_of_the_charges_tried_at_fermi_levels": "above 5.86 eV and below 7.20 eV", "formation_energy_in_r2scan_ev": 8.79, "correction_included_in_hse06_ev": 0.34, "bonds_of_the_added_C": "O at 1.35, Si at 1.86, Si at 1.87 Å", "atoms_with_most_spin": [{"atom": "C109", "spin": 0.65}, {"atom": "O30", "spin": 0.2, "from_the_added_atom_angstrom": 1.4, "bonds": "C at 1.35, Si at 1.82 Å"}], "unpaired_electrons_tried_in_either_method": [1, 3], "starts": {"HSE06": 1, "r²SCAN": 22}, "largest_force_ev_per_angstrom": 0.044, "relaxed_positions_of_atoms_that_moved_over_0.15_angstrom": {"O2": [6.47, -0.27, 7.51], "O4": [4.93, 6.85, 7.6], "O10": [4.65, 6.35, 3.61], "O13": [3.52, 5.33, 9.2], "O16": [8.28, 9.52, -0.07], "O23": [7.57, 10.28, 4.86], "O28": [11.45, 10.66, 1.05], "O29": [11.11, 3.84, 3.34], "O30": [6.95, 8.06, 1.92], "O32": [8.43, 7.07, 0.37], "O37": [10.27, 8.27, 1.38], "O45": [2.08, 11.43, 0.92], "O46": [9.67, 10.44, 9.69], "O51": [5.02, 3.95, 2.57], "O56": [8.75, 0.68, 0.92], "O57": [3.54, 8.54, 2.84], "O59": [8.72, 9.69, 2.47], "O60": [3.13, 8.71, 7.51], "O61": [7.26, 0.39, 3.15], "O62": [4.66, 8.29, 5.32], "O72": [6.9, 2.48, 1.54], "Si89": [11.48, 9.21, 1.82], "Si96": [4.83, 7.98, 3.69], "Si98": [3.92, 7.63, 6.6], "Si101": [0.75, 0.46, 2.12], "Si105": [8.57, 8.52, 1.22], "Si107": [7.42, 10.23, 3.25], "C109": [6.34, 8.76, 2.91]}}, {"charge": "−2", "unpaired_electrons": 0, "carriers": "on or beside the defect", "lowest_of_the_charges_tried_at_fermi_levels": "above 7.20 eV", "formation_energy_in_r2scan_ev": 15.1, "correction_included_in_hse06_ev": 1.58, "bonds_of_the_added_C": "O at 1.46, Si at 1.77, Si at 1.78 Å", "unpaired_electrons_tried_in_either_method": [0, 2], "starts": {"HSE06": 1, "r²SCAN": 22}, "largest_force_ev_per_angstrom": 0.031, "relaxed_positions_of_atoms_that_moved_over_0.15_angstrom": {"O2": [6.48, -0.25, 7.51], "O4": [4.92, 6.86, 7.58], "O10": [4.62, 6.36, 3.62], "O13": [3.51, 5.33, 9.18], "O23": [7.59, 10.32, 4.85], "O28": [11.44, 10.63, 1.05], "O29": [11.1, 3.83, 3.35], "O30": [7.02, 8.02, 1.82], "O32": [8.5, 7.06, 0.26], "O37": [10.26, 8.22, 1.42], "O39": [0.35, 1.92, 1.6], "O45": [2.07, 11.42, 0.89], "O51": [5.03, 3.95, 2.58], "O56": [8.74, 0.69, 0.92], "O59": [8.71, 9.73, 2.42], "O60": [3.13, 8.71, 7.5], "O61": [7.24, 0.37, 3.16], "O62": [4.65, 8.32, 5.3], "O72": [6.91, 2.49, 1.55], "Si89": [11.45, 9.18, 1.84], "Si96": [4.91, 8.01, 3.66], "Si98": [3.92, 7.64, 6.57], "Si101": [0.74, 0.43, 2.11], "Si105": [8.54, 8.5, 1.22], "Si107": [7.38, 10.14, 3.24], "C109": [6.38, 8.69, 2.94]}}], "notes_on_the_results": {"warnings": ["HSE06 often shares a hole between two O in silica, as at five of our six sites of Al there, where spin resonance finds it on one."]}}